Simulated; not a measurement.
{"formula": "LiLa2SbO6", "space_group": "P2_1/c", "property": "phonon spectrum", "method": {"name": "harmonic phonons by finite displacements in r²SCAN", "program": "The DFT code for the forces and phonopy 4.13 for the interpolation, with our own scripts for the force constants and sums", "known_error": "In our tests of r²SCAN on insulators without moments, the highest optical frequency at Γ, without any longitudinal shift, was typically 1.3% from the measured one (91 crystals) and the entropy at 298 K 1.2% (62), with nine in ten within about 6 and 4%, but one soft polar mode was 30% too low."}, "notes": ["The force constants are from frozen waves at 8 distinct wavevectors, on a superlattice that is at least 11 Å across.", "The LO–TO splitting is from Born charges and ε∞ found by perturbation theory with r²SCAN.", "The optical frequencies at Γ are without the shift of the longitudinal modes.", "The sums over the modes are given whether or not the crystal survives to each temperature, and leave out anharmonicity and thermal expansion.", "An instability between the calculated wavevectors could be missed, as could a weak one to a uniform strain.", "The Debye temperature is that of a Debye spectrum with the same mean frequency, and can lie far from the usual one, which rests on the sound waves.", "The dispersion's lines are in the reciprocal axes of the conventional cell, and run from Γ up to the wave that doubles the primitive cell. A point with * is interpolated, which is least sure for the lowest branches, and can make a real mode imaginary. At ζ = 0 the longitudinal modes have their shift for that direction.", "Wavevectors q are in the reciprocal axes of the conventional cell.", "The values leave out spin–orbit coupling.", "The remaining notes are on the crystal's structure and ground state.", "The gap in r²SCAN is typically 20 to 30% too narrow, by our tests."], "values": {"has_imaginary_modes": false, "highest_frequency_cm-1": 668, "optical_frequencies_at_gamma_cm-1": [75, 91, 100, 101, 102, 125, 130, 139, 150, 156, 158, 158, 163, 171, 176, 180, 191, 203, 230, 254, 257, 266, 275, 278, 282, 289, 300, 300, 314, 318, 319, 328, 336, 357, 364, 371, 374, 386, 410, 412, 419, 421, 454, 468, 489, 505, 512, 533, 584, 585, 594, 596, 597, 605, 623, 658, 660], "highest_longitudinal_frequency_at_gamma_cm-1": 668, "frequencies_at_zone_boundary_cm-1": {"q = (0, 0, 1/2)": [60, 60, 65, 65, 94, 94, 109, 109, 118, 118, 125, 125, 154, 154, 164, 164, 187, 187, 198, 198, 207, 207, 259, 259, 271, 271, 284, 284, 299, 299, 305, 305, 321, 321, 336, 336, 362, 362, 382, 382, 412, 412, 423, 423, 460, 460, 494, 494, 519, 519, 544, 544, 586, 586, 601, 601, 650, 650, 661, 661], "q = (1/2, 1/2, 1/2)": [63, 63, 79, 79, 91, 91, 97, 97, 101, 101, 132, 132, 164, 164, 171, 171, 181, 181, 194, 194, 221, 221, 255, 255, 267, 267, 278, 278, 286, 286, 311, 311, 320, 320, 336, 336, 363, 363, 395, 395, 406, 406, 418, 418, 460, 460, 497, 497, 536, 536, 589, 589, 597, 597, 598, 598, 620, 620, 659, 659], "q = (0, 1/2, 1/2)": [65, 65, 76, 76, 77, 77, 102, 102, 112, 112, 136, 136, 160, 160, 175, 175, 182, 182, 185, 185, 204, 204, 252, 252, 275, 275, 290, 290, 301, 301, 305, 305, 334, 334, 350, 350, 372, 372, 383, 383, 389, 389, 409, 409, 477, 477, 487, 487, 542, 542, 563, 563, 571, 571, 586, 586, 653, 653, 660, 660], "q = (0, 1/2, 0)": [66, 66, 73, 73, 96, 96, 109, 109, 113, 113, 125, 125, 155, 155, 175, 175, 180, 180, 188, 188, 210, 210, 251, 251, 272, 272, 284, 284, 296, 296, 318, 318, 327, 327, 348, 348, 376, 376, 380, 380, 404, 404, 404, 404, 464, 464, 497, 497, 534, 534, 558, 558, 585, 585, 598, 598, 644, 644, 659, 659], "q = (1/2, 1/2, 0)": [70, 70, 80, 80, 90, 90, 95, 95, 109, 109, 127, 127, 169, 169, 173, 173, 180, 180, 191, 191, 208, 208, 251, 251, 266, 266, 282, 282, 291, 291, 309, 309, 318, 318, 355, 355, 364, 364, 392, 392, 403, 403, 405, 405, 474, 474, 488, 488, 550, 550, 562, 562, 597, 597, 607, 607, 623, 623, 660, 660], "q = (1/2, 0, 1/2)": [71, 71, 75, 75, 92, 92, 109, 109, 115, 115, 128, 128, 160, 160, 167, 167, 171, 171, 188, 188, 207, 207, 241, 241, 270, 270, 287, 287, 290, 290, 308, 308, 326, 326, 332, 332, 376, 376, 385, 385, 392, 392, 406, 406, 478, 478, 496, 496, 542, 542, 557, 557, 576, 576, 601, 601, 646, 646, 662, 662], "q = (1/2, 0, 0)": [72, 73, 80, 91, 96, 99, 99, 107, 109, 111, 114, 132, 160, 161, 168, 169, 170, 173, 183, 186, 196, 209, 240, 256, 263, 268, 273, 286, 296, 300, 311, 313, 315, 324, 342, 347, 373, 375, 378, 380, 385, 387, 405, 419, 479, 489, 491, 496, 535, 543, 560, 570, 573, 580, 584, 587, 647, 656, 663, 663]}, "dispersion_cm-1": {"(ζ, 0, 0)": {"ζ = 0": [0, 0, 0, 75, 91, 100, 101, 103, 125, 130, 139, 151, 156, 158, 163, 167, 176, 180, 191, 203, 211, 230, 255, 257, 266, 275, 278, 282, 293, 300, 304, 315, 319, 328, 331, 343, 357, 364, 373, 386, 410, 412, 419, 421, 454, 468, 489, 505, 512, 520, 533, 584, 585, 594, 596, 597, 623, 658, 660, 668], "ζ = 1/4*": [52, 56, 77, 80, 89, 95, 100, 113, 119, 121, 122, 133, 153, 161, 163, 166, 179, 179, 186, 195, 203, 214, 250, 257, 261, 269, 276, 293, 298, 299, 302, 313, 319, 323, 336, 338, 365, 369, 378, 384, 400, 403, 414, 416, 466, 473, 491, 511, 524, 533, 539, 571, 580, 583, 591, 606, 631, 660, 660, 664], "ζ = 1/2": [72, 73, 80, 91, 96, 99, 99, 107, 109, 111, 114, 132, 160, 161, 168, 169, 170, 173, 183, 186, 196, 209, 240, 256, 263, 268, 273, 286, 296, 300, 311, 313, 315, 324, 342, 347, 373, 375, 378, 380, 385, 387, 405, 419, 479, 489, 491, 496, 535, 543, 560, 570, 573, 580, 584, 587, 647, 656, 663, 663]}, "(0, ζ, 0)": {"ζ = 0": [0, 0, 0, 77, 91, 100, 101, 102, 125, 130, 139, 150, 157, 158, 163, 171, 173, 176, 191, 203, 210, 230, 254, 258, 267, 275, 282, 282, 289, 300, 300, 314, 318, 325, 336, 355, 357, 371, 374, 386, 400, 412, 419, 421, 455, 468, 485, 505, 505, 512, 533, 584, 594, 596, 597, 605, 620, 658, 660, 661], "ζ = 1/4*": [38, 48, 51, 78, 93, 102, 103, 105, 121, 124, 125, 141, 153, 162, 166, 173, 178, 181, 189, 196, 203, 222, 252, 258, 269, 271, 280, 287, 289, 301, 313, 314, 326, 326, 337, 348, 365, 372, 379, 390, 394, 411, 416, 416, 448, 478, 480, 503, 516, 528, 547, 560, 593, 594, 594, 612, 624, 656, 658, 660], "ζ = 1/2": [66, 66, 73, 73, 96, 96, 109, 109, 113, 113, 125, 125, 155, 155, 175, 175, 180, 180, 188, 188, 210, 210, 251, 251, 272, 272, 284, 284, 296, 296, 318, 318, 327, 327, 348, 348, 376, 376, 380, 380, 404, 404, 404, 404, 464, 464, 497, 497, 534, 534, 558, 558, 585, 585, 598, 598, 644, 644, 659, 659]}, "(0, 0, ζ)": {"ζ = 0": [0, 0, 0, 75, 91, 100, 101, 104, 125, 130, 139, 154, 156, 158, 163, 170, 176, 180, 191, 203, 206, 230, 257, 257, 266, 275, 278, 282, 289, 300, 300, 314, 319, 328, 330, 356, 357, 364, 373, 386, 410, 412, 419, 421, 454, 468, 489, 499, 505, 512, 533, 585, 586, 596, 597, 601, 623, 658, 660, 664], "ζ = 1/4*": [33, 35, 52, 76, 83, 97, 105, 111, 122, 125, 132, 142, 154, 156, 162, 168, 180, 188, 190, 202, 204, 220, 257, 260, 266, 276, 279, 285, 288, 301, 302, 311, 318, 327, 330, 348, 360, 363, 375, 386, 409, 414, 421, 423, 455, 466, 491, 497, 510, 521, 529, 572, 586, 586, 601, 602, 635, 659, 659, 662], "ζ = 1/2": [60, 60, 65, 65, 94, 94, 109, 109, 118, 118, 125, 125, 154, 154, 164, 164, 187, 187, 198, 198, 207, 207, 259, 259, 271, 271, 284, 284, 299, 299, 305, 305, 321, 321, 336, 336, 362, 362, 382, 382, 412, 412, 423, 423, 460, 460, 494, 494, 519, 519, 544, 544, 586, 586, 601, 601, 650, 650, 661, 661]}}, "density_of_states": {"bin_width_cm-1": 40, "percent_of_modes": [0, 5, 11, 5, 12, 3, 7, 10, 6, 8, 5, 3, 4, 5, 7, 3, 5]}, "mean_frequency_cm-1": 322, "mean_frequency_by_element_cm-1": {"Li": 309, "La": 129, "Sb": 246, "O": 401}, "debye_temperature_of_the_mean_frequency_K": 618, "widest_gap_cm-1": 24, "branch_groups": [{"branches": 22, "range_cm-1": [0, 230], "kinetic_energy_percent": {"La": 51, "O": 30, "Sb": 18}}, {"branches": 22, "range_cm-1": [239, 424], "kinetic_energy_percent": {"O": 67, "Li": 24}}, {"branches": 16, "range_cm-1": [448, 668], "kinetic_energy_percent": {"O": 93}}], "zero_point_energy_meV_per_atom": 59.9, "vibrational_free_energy_meV_per_atom": {"50 K": 60, "100 K": 58, "200 K": 47, "298 K": 29, "600 K": -65, "1000 K": -245}, "vibrational_entropy_J_per_K_mol_atoms": {"50 K": 1.7, "100 K": 5.8, "200 K": 14.4, "298 K": 21.6, "600 K": 37.0, "1000 K": 49.2}, "isochoric_heat_capacity_J_per_K_mol_atoms": {"50 K": 3.5, "100 K": 8.8, "200 K": 16.2, "298 K": 19.9, "600 K": 23.4, "1000 K": 24.4}, "isochoric_specific_heat_at_298_K_J_per_g_K": 0.396, "mean_on_site_force_constant_N_per_m": {"Li": 41, "La": 184, "Sb": 626, "O": 177}, "rms_displacement_along_one_axis_at_298_K_Å": {"Li": 0.129, "La": 0.077, "Sb": 0.061, "O": 0.089}, "rms_displacement_along_one_axis_at_0_K_Å": {"Li": 0.092, "La": 0.034, "Sb": 0.029, "O": 0.058}, "rms_displacement_by_axis_at_298_K_Å": {"Li": {"a": 0.131, "b": 0.133, "c": 0.122}, "La": {"a": 0.076, "b": 0.079, "c": 0.075}, "Sb": {"a": 0.061, "b": 0.063, "c": 0.061}, "O": {"a": 0.088, "b": 0.091, "c": 0.088}}}, "structure": {"cell": {"a": 5.625, "b": 5.734, "c": 9.744, "beta": 125.01}, "sites": [["Li", "2a", 0, 0, 0], ["La", "4e", 0.2383, 0.0452, 0.749], ["Sb", "2d", 0.5, 0, 0.5], ["O", "4e", 0.1725, 0.1969, 0.4549], ["O", "4e", 0.2566, 0.718, 0.4507], ["O", "4e", 0.349, 0.0264, 0.2598]], "relaxed_in": "r²SCAN", "starting_structure": "a measured one from the Crystallography Open Database"}, "ground_state": {"method": "r²SCAN", "program": "dft", "energy_above_hull_meV_per_atom": 0, "magnetic_order": "none"}, "notes_on_the_results": {"notes": ["The zone's boundary is listed only where a wave doubles the cell. The softest mode there has 64% of its kinetic energy on La, 21% on Sb and 15% on O. La moves furthest."]}, "run_times": {"this_property": ["r²SCAN single point, 37 runs (20 atoms, 32 k-points): 16 to 21 s each on 4 vCPUs (AMD EPYC), summing to 12 min.", "r²SCAN single point, 109 runs (40 atoms, 16 k-points): 7 to 18 s each on 16 vCPUs (AMD EPYC), summing to 24 min.", "r²SCAN DFPT permittivity and Born charges with their ground state (20 atoms, 36 k-points, further k-points of its own for the field's response): 15 s on 16 vCPUs (AMD EPYC).", "phonopy, phonon spectrum and thermal properties from given force constants (20 atoms): 5 s on 4 vCPUs (AMD EPYC).", "phonopy, phonon density of states from given force constants (20 atoms): 3 s on 4 vCPUs (AMD EPYC).", "phonopy, phonon dispersion from given force constants (20 atoms): 2 s on 4 vCPUs (AMD EPYC).", "Together these used 7.2 vCPU-hours."]}}